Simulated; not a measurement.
{"series": "Guests making the same hops into vacancies of amorphous TaC, in which only the guest changes", "guest": "Li", "host": "amorphous TaC", "what": "One Li atom on a site of Ta, hopping into a vacancy of that site's element beside it. A real glass needn't diffuse by vacancies, which can close up, above all when it's warm.", "method": "Plane-wave PAW DFT in our DFT code, in neutral cells at the host's own lattice, with a Gaussian smearing of 0.1 eV and no vibrational terms. r²SCAN relaxed the atoms to about 0.025 eV/Å, and ran climbing-image elastic bands to 0.06, at the one k-point (¼, ¼, ¼) and without the program's default test that a top has only one unstable direction. Its energies are single points with a search for lower electronic states, on a shifted 2×2×2 mesh, with a smooth cutoff centred on 510 eV, and are extrapolated to no smearing. PBEsol and RPBE have the same structures, scaled to the host's volume in that functional, with no relaxation or search of their own, so a very low barrier can come out negative. They start from r²SCAN's state, or for a foreign guest from V to Ni afresh, with a moment on it.", "search": "The learned potential PET-MAD-S 1.6 tried 24 random vacancies, each with up to three of its nearest like atoms. 20 stayed open at both ends of a hop with a barrier, and each took its easiest such hop. r²SCAN ran 12 of them for the host's own atom, and these are among those that it confirmed. So they aren't a fair sample of all its sites, and probably favour that atom over a guest. A guest starts from that atom's band. The potential also relaxed three bowed paths for it, and r²SCAN ran the lowest that went another way, if that was about as low. Other neighbours' hops, and the vacancy's way back round the guest, weren't tried.", "definitions": "The substitution energy is that of exchanging a host atom for the guest, with both elements as reservoirs. It and the binding count from any lower state to which the host relaxed once its atom was put back (host_settled_by_eV). A vacancy's formation energy is against its own element too. The binding is positive where the guest makes the vacancy cheaper to form. The barrier is the path's top over its start. The activation over the host's own atom is the guest's barrier, less that atom's on the same hop and less the binding. An element's reference is its crystal, relaxed in each functional: body-centred cubic Li; body-centred cubic Ta. A rate is (kT/h) exp(−barrier/kT), with that prefactor assumed, for a guest that is already at the start. It ignores the hop back, and so is no rate of diffusion. Neighbours lie within 0.45 Å of the sum of the two covalent radii. Charges and volumes are Bader's, and are null where the program warned of unstable basins at or beside the guest, and for Be, whose charges proved erratic. Moments are Hirshfeld's, and in a host that is otherwise no magnet a small one on the cell alone may be an artefact. atoms_near lists those within 3.6 Å of the guest, by their x, y and z from it in Å. band is at the one k-point, and gives each image's distance of the guest from its start in Å, and its energy in eV. Of the other bands, an unfinished one was usually stopped as too high, so its top is no saddle, and one to no well ends under 0.05 eV below its top. band's_warnings are the program's own codes. estimated_change_at_a_relaxed_volume_eV comes from the pressures and the bulk modulus, and isn't included in any value.", "lab_check": "This sort of host hasn't been checked. In metallic glasses, changes between guests in the main method's mean activation over the host's own atom missed those in measured activation energies of diffusion by 105% of their size.", "known_errors": "Sites differ, and one guest's barriers in one host scatter by a median 60% of their mean. A missed path leaves a barrier too high. Twice as many bowed paths from another seed moved 48 barriers by a mean of 0.000 eV (0.0% of their mean size). Going from the one k-point to the mesh moved 1309 barriers of voids and vacancies by a mean of 0.05 eV (5% of their mean size), and a 3×3×3 mesh then moved 16 voids' barriers by a mean of 0.02 eV (1% of their mean size). VASP's r²SCAN, on the same structures, differed from 23 barriers by a mean of 0.005 eV (0.5% of their mean size). The test of a top's order left 13 voids' barriers unchanged, 12 of them in metallic glasses. Three more, in trial cells of nitrides, gave no comparison, as the repeat found a lower start. No larger cell was tried.", "the_host": {"cells": "3 periodic cells with no surface, chosen from four or five for a low energy and no strong Bragg peak, though so small a cell can be partly ordered or demixed. Learned potentials quenched them from the melt (NEP89, under 1 GPa, at about 800 K/ps; PET-MAD-S 1.6 at about 400 K/ps). The learned PET-MAD-S 1.6 annealed each briefly and kept whichever of 440 or more local disturbances, swaps of unlike atoms among them, lowered it, and r²SCAN relaxed it to about zero stress. Such a glass can still settle further, and a deposited film can be more porous, less pure or crystalline.", "atoms_in_a_cell": {"C": 56, "Ta": 56}, "in_r²SCAN_without_spin": {"density_g_cm3": 13.17, "one_cell's_rough_bulk_modulus_GPa": 240, "states_at_the_Fermi_level_per_eV_and_atom": 0.29, "mean_Bader_charges_e": {"C": -1.66, "Ta": 1.66}}}, "over_the_hops": {"on_Ta_sites": {"substitution_energy_eV": {"count": 4, "mean": {"r²SCAN": 1.47, "PBEsol": 1.79, "RPBE": 1.41}, "r²SCAN's_range": [1.05, 2.05], "r²SCAN's_standard_error": 0.21, "methods'_agreement_beyond_0.05_eV": {"on_each_member's_sign": {"agree": 4, "disagree": 0}, "on_each_pair's_order": {"agree": 6, "disagree": 0}}}, "activation_over_the_host's_own_atom_eV": {"count": 2, "mean": {"r²SCAN": -1.15, "PBEsol": -1.14, "RPBE": -1.15}, "r²SCAN's_range": [-0.53], "r²SCAN's_standard_error": 0.62, "methods'_agreement_beyond_0.05_eV": {"on_each_member's_sign": {"agree": 2, "disagree": 0}, "on_each_pair's_order": {"agree": 1, "disagree": 0}}}}}, "hops": [{"hop": 1, "cell": 1, "between_sites_of": "Ta", "no_barrier": "From both sites the guest relaxed to within 1 Å of one place, so it makes no hop between them.", "no_binding": "The guest's places with and without the vacancy are 2.5 Å apart, so the difference between two sites would count as binding.", "doubts": ["At the start, the guest lies over 1 Å from its place in the hop of the host's own atom."], "substitution_energy_eV": {"r²SCAN": 1.35, "PBEsol": 1.7, "RPBE": 1.31}, "barrier_of_the_host's_own_atom_eV": {"r²SCAN": 0.95, "PBEsol": 1.05, "RPBE": 0.99}, "in_r²SCAN": {"with_no_vacancy": {"distance_from_the_site_Å": 0.1, "neighbours": {"C": {"count": 3, "shortest_Å": 2.15, "mean_Å": 2.25}, "Ta": {"count": 9, "shortest_Å": 2.81, "mean_Å": 3.1}}, "charge_e": 0.87, "volume_Å³": 3.3, "moment_μB": 0.0}, "at_the_start": {"neighbours": {"C": {"count": 4, "shortest_Å": 2.08, "mean_Å": 2.21}, "Ta": {"count": 5, "shortest_Å": 2.9, "mean_Å": 3.18}}, "charge_e": 0.88, "volume_Å³": 3.4, "moment_μB": 0.0}}}, {"hop": 2, "cell": 2, "between_sites_of": "Ta", "substitution_energy_eV": {"r²SCAN": 1.05, "PBEsol": 1.4, "RPBE": 1.06}, "activation_over_the_host's_own_atom_eV": {"r²SCAN": -0.53, "PBEsol": -0.54, "RPBE": -0.57}, "barrier_of_the_host's_own_atom_eV": {"r²SCAN": 1.48, "PBEsol": 1.48, "RPBE": 1.42}, "vacancy's_formation_energy_with_no_guest_eV": {"r²SCAN": 2.58, "PBEsol": 2.63, "RPBE": 2.32}, "in_r²SCAN": {"with_no_vacancy": {"distance_from_the_site_Å": 0.1, "neighbours": {"C": {"count": 4, "shortest_Å": 2.2, "mean_Å": 2.24}, "Ta": {"count": 9, "shortest_Å": 2.71, "mean_Å": 3.07}}, "charge_e": 0.87, "volume_Å³": 3.0, "moment_μB": 0.0}, "at_the_start": {"neighbours": {"C": {"count": 4, "shortest_Å": 2.16, "mean_Å": 2.34}, "Ta": {"count": 8, "shortest_Å": 2.88, "mean_Å": 3.07}}, "charge_e": 0.88, "volume_Å³": 3.2, "moment_μB": 0.0, "atoms_near": "C -1.05 1.88 0.17; C -0.82 -2.22 -0.39; C 0.38 -0.70 2.27; C 1.03 0.52 -2.13; C 2.03 1.11 0.99; Ta -0.98 -2.11 1.69; Ta 0.48 2.34 1.62; Ta 2.41 -0.89 1.51; Ta -0.30 -1.76 -2.39; C 0.53 1.82 -2.45; C -1.97 -0.31 -2.38; Ta 2.23 1.95 -0.95; Ta -2.60 1.40 -1.17; C -2.71 -1.00 1.50; Ta -2.88 -1.40 -0.61; Ta 1.25 -3.05 -0.15; Ta 2.72 -0.73 -2.05"}, "at_the_top": {"neighbours": {"C": {"count": 3, "shortest_Å": 1.98, "mean_Å": 2.14}, "Ta": {"count": 7, "shortest_Å": 2.54, "mean_Å": 3.01}}, "charge_e": 0.86, "volume_Å³": 3.1, "moment_μB": 0.0}, "moving_most_across_the_top": "the guest", "at_the_end": {"neighbours": {"C": {"count": 5, "shortest_Å": 2.01, "mean_Å": 2.17}, "Ta": {"count": 5, "shortest_Å": 2.65, "mean_Å": 2.83}}, "charge_e": 0.85, "volume_Å³": 2.8, "moment_μB": 0.0}, "jump_Å": 2.48, "neighbours_left_behind": 8, "other_atoms_that_moved_over_1_Å": [], "band": [[0.0, 0.0], [0.3, 0.07], [0.8, 0.25], [1.1, 0.29], [1.5, 0.22], [1.8, 0.13], [2.1, 0.04], [2.4, 0.04], [2.5, 0.03]], "band's_warnings": ["neb_end_point"], "moved_with_spin": false, "rise_in_the_cell's_pressure_from_start_to_top_GPa": 0.27, "estimated_change_at_a_relaxed_volume_eV": {"barrier": 0.02}}}, {"hop": 3, "cell": 2, "between_sites_of": "Ta", "doubts": ["Some of these results are doubtful; see the notes after them."], "substitution_energy_eV": {"r²SCAN": 2.05, "PBEsol": 2.24, "RPBE": 1.87}, "barrier_of_the_host's_own_atom_eV": {"r²SCAN": 1.49, "PBEsol": 1.47, "RPBE": 1.4}, "vacancy's_formation_energy_with_no_guest_eV": {"PBEsol": 3.8, "RPBE": 3.34}, "in_r²SCAN": {"with_no_vacancy": {"distance_from_the_site_Å": 0.1, "neighbours": {"C": {"count": 5, "shortest_Å": 2.19, "mean_Å": 2.32}, "Ta": {"count": 9, "shortest_Å": 2.78, "mean_Å": 3.12}}, "charge_e": 0.87, "volume_Å³": 3.2, "moment_μB": 0.0}, "at_the_start": {"neighbours": {"C": {"count": 3, "shortest_Å": 2.09, "mean_Å": 2.29}, "Ta": {"count": 6, "shortest_Å": 2.91, "mean_Å": 3.17}}, "charge_e": 0.89, "volume_Å³": 3.6, "moment_μB": 0.0, "atoms_near": "C 1.28 -1.61 0.40; C -0.81 1.42 -1.69; C -1.49 -1.17 1.49; C -1.62 1.64 1.26; C -1.02 -1.94 -1.50; C 1.16 1.34 2.29; Ta -2.21 -0.25 -1.87; Ta -0.94 0.46 2.92; Ta 0.78 2.73 -1.40; Ta 0.68 -3.06 -0.75; C 2.56 1.61 -1.29; Ta -3.20 0.33 0.70; Ta 0.39 -2.44 2.20; C 1.59 0.25 2.98; Ta -2.10 -2.73 0.20; Ta -2.16 2.73 -0.55"}, "at_the_top": {"neighbours": {"C": {"count": 2, "shortest_Å": 2.07, "mean_Å": 2.18}, "Ta": {"count": 6, "shortest_Å": 2.89, "mean_Å": 3.18}}, "charge_e": 0.89, "volume_Å³": 3.7, "moment_μB": 0.0}, "moving_most_across_the_top": "C, 3.9 Å from the guest", "at_the_end": {"neighbours": {"C": {"count": 4, "shortest_Å": 2.14, "mean_Å": 2.2}, "Ta": {"count": 6, "shortest_Å": 2.91, "mean_Å": 3.24}}, "charge_e": 0.88, "volume_Å³": 3.3, "moment_μB": 0.0}, "jump_Å": 2.27, "neighbours_left_behind": 7, "other_atoms_that_moved_over_1_Å": [], "band": [[0.0, 0.0], [0.2, 0.09], [0.3, -0.23], [0.8, -0.36], [1.4, -0.44], [1.4, -0.4], [1.8, -0.59], [2.3, -0.79]], "other_bands'_tops_eV": ["0.10"], "moved_with_spin": false, "rise_in_the_cell's_pressure_from_start_to_top_GPa": 0.07, "estimated_change_at_a_relaxed_volume_eV": {"barrier": 0.0}}, "notes_on_the_results": {"doubts": ["The motion across the top is chiefly that of other atoms, so the barrier of the hopping atom's own step may differ."]}}, {"hop": 4, "cell": 3, "between_sites_of": "Ta", "no_barrier": "The guest hardly rests at its start, as its path rises by under 0.05 eV, on the band or in the single points.", "no_binding": "The pair falls from its start with hardly any barrier, so that is no resting place.", "substitution_energy_eV": {"r²SCAN": 1.43, "PBEsol": 1.84, "RPBE": 1.4}, "barrier_of_the_host's_own_atom_eV": {"PBEsol": 1.96, "RPBE": 1.72}, "vacancy's_formation_energy_with_no_guest_eV": {"r²SCAN": 3.44, "PBEsol": 4.07, "RPBE": 3.24}, "in_r²SCAN": {"with_no_vacancy": {"distance_from_the_site_Å": 0.2, "neighbours": {"C": {"count": 3, "shortest_Å": 2.23, "mean_Å": 2.3}, "Ta": {"count": 10, "shortest_Å": 3.05, "mean_Å": 3.21}}, "charge_e": 0.88, "volume_Å³": 3.4, "moment_μB": 0.0}, "at_the_start": {"neighbours": {"C": {"count": 2, "shortest_Å": 2.2, "mean_Å": 2.34}, "Ta": {"count": 7, "shortest_Å": 3.12, "mean_Å": 3.22}}, "charge_e": 0.88, "volume_Å³": 3.7, "moment_μB": 0.0}}}], "run_times": ["r²SCAN relaxations and elastic bands in our DFT code, for a hop into a vacancy, 4 runs (111 atoms): 25 to 54 s each on one H200.", "searches for lower electronic states, and single points in r²SCAN, PBEsol and RPBE, in our DFT code, 6 runs (111 to 112 atoms): 33 to 118 s each on one H200.", "a search for paths on the learned potential PET-MAD-S 1.6, 4 runs (111 atoms): 341 to 670 s each on 4 vCPUs (AMD EPYC).", "r²SCAN relaxations and elastic bands in our DFT code, for a hop into a vacancy, 4 runs (111 atoms): 18 to 68 s each on one H100.", "searches for lower electronic states, and single points in r²SCAN, PBEsol and RPBE, in our DFT code, 9 runs (111 to 112 atoms): 33 to 109 s each on one H100.", "r²SCAN relaxations in our DFT code, of a guest on the host's site, 4 runs (112 atoms): 408 to 1,547 s each on 8 vCPUs (Intel Xeon).", "r²SCAN relaxation of an element's crystal in our DFT code, 2 runs (1 atoms): 8 to 11 s each on 8 vCPUs (AMD EPYC).", "PBEsol relaxation of an element's crystal in our DFT code, 2 runs (1 atoms): 7 to 8 s each on 8 vCPUs (AMD EPYC).", "RPBE relaxation of an element's crystal in our DFT code, 2 runs (1 atoms): 6 to 9 s each on 8 vCPUs (AMD EPYC)."]}